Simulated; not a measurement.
{"formula": "CuMnS2", "space_group": "P-4m2", "property": "relaxed structure and formation energy", "method": {"name": "r²SCAN", "program": "dft", "known_error": "On magnetic metals in our tests, it missed measured formation enthalpies by 0.08 eV per atom and volumes by 2% on average. Its competing phases and elements may have used any of our builds. Put on one zero, their energies agreed within 0.13 meV per atom in nine of ten, but about one magnetic run in fifty ended in another state."}, "notes": ["A learned potential took the relaxation's first steps, and DFT finished it. No distortion of lower symmetry was looked for, except any that an order of spins or orbitals brings, so the crystal may be unstable against one.", "The hull is built from a list of measured and predicted phases of these elements, in the same method. Most of those were relaxed by a learned potential and then loosely by DFT, which in a few left the potential's cell as it was.", "In our tests the cohesive energies of 22 transition metals missed by 0.4 eV per atom on average, and a compound carries its elements' errors in proportion.", "The states at the Fermi level are averaged over about 0.1 eV.", "The formation energy is relative to fcc Cu, antiferromagnetic δ-Mn (lower in r²SCAN than its usual form) and orthorhombic S₈.", "Without a U, r²SCAN can turn an insulating sulfide or selenide with moments into a metal, as r²SCAN did GaV₄S₈ in our tests, though most such metals had no gap in HSE06 either.", "r²SCAN can give a metal moments that are too large, or that the real one lacks, and can choose the wrong order."], "caution": "Some of these results are doubtful; see the notes after them.", "structure": {"cell": {"a": 3.786, "c": 5.285}, "sites": [["Cu", "1a", 0, 0, 0], ["Mn", "1c", 0.5, 0.5, 0.5], ["S", "2g", 0, 0.5, 0.2383]], "relaxed_in": "r²SCAN", "before_relaxation": {"source": "a calculated one from the Open Quantum Materials Database", "space_group": "P-4m2", "cell": {"a": 3.737, "c": 5.298}, "sites": [["Cu", "1a", 0, 0, 0], ["Mn", "1c", 0.5, 0.5, 0.5], ["S", "2g", 0, 0.5, 0.2451]]}}, "values": {"formation_energy_eV_per_atom": -0.693, "energy_above_hull_meV_per_atom": 15, "cohesive_energy_eV_per_atom": 3.95, "band_gap_eV": 0.0, "states_at_fermi_level_per_eV_per_atom": 0.42, "unenhanced_sommerfeld_coefficient_mJ_per_K2_per_mol_of_atoms": 1.0, "density_g_per_cm3": 4.0, "volume_Å3_per_atom": 18.93, "magnetic_order": "ferromagnetic", "kind_of_order_is_decided_in_this_method": true, "net_moment_μB_per_formula_unit": 4.0, "dimensions_of_bonding": 3, "is_polar": false, "nearest_neighbours_Å": {"Cu–S": 2.27, "Mn–S": 2.34}, "neighbours": {"Cu": "4 S at 2.27 Å [CuS₄ tetrahedron]", "Mn": "4 S at 2.34 Å [MnS₄ tetrahedron]", "S": "2 Cu at 2.27 Å and 2 Mn at 2.34 Å"}, "shortest_distances_of_other_pairs_Å": {"Cu–Mn": 3.76, "Cu–Cu": 3.79, "Mn–Mn": 3.79}, "lowest_mixture_of_other_formulas": [{"formula": "CuMn2S4", "space_group": "Fd-3m", "share_of_atoms": 0.438, "formation_energy_eV_per_atom": -0.788, "structure_is_by_analogy": true}, {"formula": "Cu3S2", "space_group": "P-42_1m", "share_of_atoms": 0.312, "formation_energy_eV_per_atom": -0.267, "structure_is_by_analogy": true}, {"formula": "MnS", "space_group": "F-43m", "share_of_atoms": 0.25, "formation_energy_eV_per_atom": -1.12, "structure_is_from": "the Materials Project"}], "energy_above_that_mixture_meV_per_atom": 15}, "notes_on_the_results": {"notes": ["Through its 4 S, Cu shares corners with 4 Cu (Cu–S–Cu 113°) and 8 Mn. Through its 4 S, Mn shares corners with 8 Cu and 4 Mn (Mn–S–Mn 108°).", "The MnS in the mixture lies 45 meV per atom below its usual form, which is in space group Fm-3m (COD 9008675).", "Another structure of this formula, one from OQMD in space group I-42d, lies 1 meV per atom below the crystal, which counts as a tie, and has nearly the same volume.", "The Mn ions lie on a symmetry axis and, by a rough count from the net moment, may have their d level partly filled, and no run started from a Jahn–Teller distortion that alternates from ion to ion. So r²SCAN could have missed a gap that needs such a distortion, or an order of the orbitals or charges."]}, "run_times": {"relaxation_and_ground_state": ["The learned potential PET-OMat, first guess at the structure, which DFT may not use (4 atoms): 8 s on 4 vCPUs (Intel Xeon).", "r²SCAN single point, 10 runs (spin-polarised): from 10 s (4 atoms, 108 k-points) to 48 s (8 atoms, 250 k-points, light settings) on 4 vCPUs (Intel Xeon), summing to 3.4 min.", "r²SCAN single point (8 atoms, 600 k-points, spin-polarised): 19 s on 16 vCPUs (Intel Xeon).", "r²SCAN relaxation (4 atoms, 490 k-points, spin-polarised, 5 steps): 22 s on 4 vCPUs (Intel Xeon).", "r²SCAN relaxation, 2 runs (spin-polarised, 5 steps): 16 s (4 atoms, 2,704 k-points) and 16 s (8 atoms, 250 k-points) on 16 vCPUs (AMD EPYC).", "r²SCAN single point with band energies (4 atoms, 2,704 k-points, bands at 258 k-points, spin-polarised): 12 s on 16 vCPUs (AMD EPYC).", "r²SCAN single point with band energies, 2 runs (4 atoms, 2,704 k-points, spin-polarised): 44 s (bands at 29 k-points) and 47 s (bands at 16 k-points) on 4 vCPUs (Intel Xeon).", "Together these used 38 vCPU-minutes."]}}